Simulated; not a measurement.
{"title": "Be dissolved in Au", "series": ["Be in elemental metals, on the host's site", "Guests in Au, on the host's site"], "method": "Plane-wave PAW DFT in our DFT code, in a neutral periodic cell of the ideal crystal, of fixed size, at 0 K, with no zero-point energy or spin–orbit coupling. The learned potential PET-MAD-S 1.6 proposed starting structures, and gives none of the values. r²SCAN relaxed them with quicker settings: a 2×2×2 k-mesh, a smearing of 0.2 eV, coarser grids, larger cores for a host's late metals, and plane waves that fade out around 390 eV. r²SCAN's energies are single points at those structures, on a 6×6×6 mesh (interpolated from a coarser one) with that cutoff at 450 eV and a search for lower electronic and magnetic states, and are extrapolated from a smearing of 0.1 eV to none. PBEsol, RPBE and optB86b-vdW gave single points on the coarse mesh, with spin only where r²SCAN has moments and with those structures stretched to each one's own lattice, and take r²SCAN's correction for the mesh.", "definitions": "A solution energy is that of putting one guest atom in the crystal, and is positive where that costs energy. The guest comes from hexagonal close-packed Be. A removed host atom joins the host. A relaxation volume is by how much the defect would swell a free crystal, from the cell's pressure. The strain energy is roughly what that swelling would take off the solution energy, and hasn't been taken off. A route's highest saddle includes the making of any vacancy, and so is its activation energy in equilibrium, along its easiest direction. Routes and sites that aren't listed aren't compared, and may be lower.", "known_errors": "These solution energies haven't been checked against measurements. In metals, solutes' activation energies by vacancies were on average 6% off the measured ones, and their differences 74%. That misses our mark for the differences. In tests, a final mesh 1.6 times as dense moved 9 solution energies by 0.03 eV on average (0.9% of their size, and 0.06 eV at most). Cells of twice the size moved 15 solution energies by 0.05 eV on average (1.4% of their size, and 0.19 eV at most). VASP in our DFT code's place moved 9 solution energies by 0.01 eV on average (0.3% of their size, and 0.03 eV at most).", "host": {"name": "Au", "structure": "face-centred cubic", "space_group": "Fm-3m (225)", "r²SCAN lattice constants, Å": [4.125, 4.125, 4.125], "r²SCAN bulk modulus, GPa": 154, "supercell": "108 sites, at least 12.37 Å from their images"}, "sites": {"on the Au site": {"solution energy, eV": {"r²SCAN": 0.43, "PBEsol": 0.25, "RPBE": 0.37, "optB86b-vdW": 0.37}, "agreement": "r²SCAN, PBEsol, RPBE and optB86b-vdW put it from 0.25 to 0.43 eV, a spread of 42% of r²SCAN's value.", "in r²SCAN": {"guest's nearest atoms' distances, Å": {"Au": [2.41, 2.45, 2.45, 2.49, 2.65, 2.65, 2.98, 2.98]}, "guest's Bader charge, e": 1.57, "guest's Bader volume, Å³": 3.3, "guest's moment, μB": 0.0, "relaxation volume, Å³": -3.8, "those distances in the perfect crystal, Å": {"Au": [2.92, 2.92, 2.92, 2.92, 2.92, 2.92, 2.92, 2.92, 2.92, 2.92, 2.92, 2.92]}, "guest's distance from the site, Å": 0.74, "largest move of a host atom, Å": 0.27, "strain energy of the fixed cell, eV": 0.0, "atoms around the guest (x y z from it, Å)": "Au -1.41 0.00 1.95; Au -1.35 2.04 -0.15; Au -1.35 -2.04 -0.15; Au -1.28 0.00 -2.13; Au 0.74 1.86 1.74; Au 0.74 -1.86 1.74; Au 0.75 1.98 -2.10; Au 0.75 -1.98 -2.10; Au 2.85 0.00 1.89; Au -3.47 0.00 -0.14; Au 2.82 2.03 -0.16; Au 2.82 -2.03 -0.16"}}}, "compared": {"each route's highest saddle over the guest on its lowest site, eV": {"by vacancies": {"r²SCAN": 0.45, "PBEsol": 0.76, "RPBE": 0.31, "optB86b-vdW": 0.63}}}, "run_times": ["r²SCAN relaxation of the perfect supercell, in our DFT code (108 atoms): 112 s on 16 vCPUs (AMD EPYC).", "r²SCAN single points at the full cutoff, on the fine mesh with a search for lower electronic states, and on the coarse mesh, in our DFT code, 2 runs (108 atoms): 39 to 43 s each on one H100.", "single points in PBEsol, RPBE, optB86b-vdW, in our DFT code, 2 runs (108 atoms): 16 s each on one H100.", "relaxations of a reference crystal or molecule in each functional, in our DFT code, 4 runs (1 to 2 atoms): 8 to 18 s each on 8 vCPUs (AMD EPYC, Intel Xeon).", "a search for single sites' forms with the learned potential PET-MAD-S 1.6, which only proposes structures (108 atoms): 238 s on 4 vCPUs (Intel Xeon).", "r²SCAN relaxations of one site, in our DFT code (108 atoms): 561 s on 8 vCPUs (AMD EPYC 9755)."]}